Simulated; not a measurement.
{"formula": "LaGaTe2", "space_group": "R-3m", "property": "relaxed structure and formation energy", "method": {"name": "r²SCAN+rVV10", "program": "dft"}, "notes": ["A learned potential took the relaxation's first steps, and DFT finished it. No distortion of lower symmetry was looked for, except any that an order of spins or orbitals brings, so the crystal may be unstable against one.", "The values with spin–orbit coupling rest on a further run, with no atom moved. All the others leave it out.", "The hull is built from a list of measured and predicted phases of these elements, in the same method. Most of those were relaxed by a learned potential and then loosely by DFT, which in a few left the potential's cell as it was.", "The formation energy is relative to double hcp La, α-Ga and trigonal Te.", "Without spin–orbit coupling, a narrow gap in r²SCAN+rVV10 of a compound of Sb, Te, Hg or Tl can be too wide as well as too narrow."], "caution": "Some of these results are doubtful; see the notes after them.", "values": {"formation_energy_eV_per_atom": -1.126, "energy_above_hull_meV_per_atom": 156, "cohesive_energy_eV_per_atom": 4.19, "band_gap_eV": 0.58, "gap_is_direct": false, "least_direct_gap_eV": 1.59, "density_g_per_cm3": 5.68, "volume_Å3_per_atom": 33.89, "magnetic_order": "none", "formation_energy_with_spin_orbit_eV_per_atom": -1.12, "band_gap_with_spin_orbit_eV": 0.54, "least_direct_gap_with_spin_orbit_eV": 1.5, "dimensions_of_bonding": 3, "is_polar": false, "nearest_neighbours_Å": {"La–Te": 3.23, "Ga–Te": 3.25}, "neighbours": {"La": "6 Te at 3.23 Å [LaTe₆ octahedron]", "Ga": "6 Te at 3.25 Å [GaTe₆ octahedron]", "Te": "3 La at 3.23 Å and 3 Ga at 3.25 Å"}, "lowest_mixture_of_other_formulas": [{"formula": "La2Te3", "space_group": "Pnma", "share_of_atoms": 0.625, "formation_energy_eV_per_atom": -1.885, "structure_is_by_analogy": true}, {"formula": "GaTe", "space_group": "C2/m", "share_of_atoms": 0.25, "formation_energy_eV_per_atom": -0.416, "structure_is_from": "the Materials Project"}, {"formula": "Ga", "share_of_atoms": 0.125}], "energy_above_that_mixture_meV_per_atom": 156}, "structure": {"cell": {"a": 4.549, "c": 22.694}, "sites": [["La", "3a", 0, 0, 0], ["Ga", "3b", 0, 0, 0.5], ["Te", "6c", 0, 0, 0.2507]], "relaxed_in": "r²SCAN+rVV10", "before_relaxation": {"source": "a calculated one from the Alexandria database", "space_group": "R-3m", "cell": {"a": 4.582, "c": 22.985}, "sites": [["La", "3a", 0, 0, 0], ["Ga", "3b", 0, 0, 0.5], ["Te", "6c", 0, 0, 0.2521]]}}, "notes_on_the_results": {"notes": ["With a gap as narrow as this crystal's, r²SCAN+rVV10 can put the wrong valley lowest, as it does in Ge.", "Through its 6 Te, La shares edges with 6 La and 6 Ga, and corners with 6 Ga. Through its 6 Te, Ga shares edges with 6 La and 6 Ga, and corners with 6 La.", "Another structure of this formula, one from Alexandria in space group P2_1/m, lies 132 meV per atom below the crystal. That structure has a formation energy of −1.258 eV per atom and 29.4 Å³ per atom, and is listed with 8 atoms in its primitive cell. On its own mesh of k-points, that structure's gap is 1.4 eV in r²SCAN+rVV10.", "No moments survive from a start with parallel spins.", "The band gap is indirect, from the zone-boundary point k = (0, 0, 1.5) to the zone-boundary point k = (0, 0.5, 1). The least direct gap lies at the zone-boundary point k = (0, 0, 1.5). Here k is in the reciprocal axes of the conventional cell."], "on_the_method": {"known_error": "On compounds with a large volume per atom in our tests, it missed measured formation enthalpies by 0.06 eV per atom and volumes by 1.7% on average. Its competing phases and elements may have used any of our builds. Put on one zero, their energies agreed within 0.13 meV per atom in nine of ten, but about one magnetic run in fifty ended in another state."}}, "run_times": {"relaxation_and_ground_state": ["The learned potential PET-MAD, first guess at the structure, which DFT may not use (4 atoms): 16 s on 4 vCPUs (AMD EPYC).", "r²SCAN+rVV10 single point, 2 runs (4 atoms): 3 s (108 k-points) and 6 s (64 k-points, spin-polarised) on 4 vCPUs (AMD EPYC).", "r²SCAN+rVV10 relaxation, 2 runs (4 atoms): 10 s (64 k-points, 6 steps) and 12 s (256 k-points, 4 steps) on 4 vCPUs (AMD EPYC).", "r²SCAN+rVV10 single point with band energies, 2 runs (4 atoms, 196 k-points): 6 s (bands at 98 k-points) and 6 s (bands at 13 k-points) on 4 vCPUs (AMD EPYC).", "r²SCAN+rVV10+SOC single point with band energies (4 atoms, 108 k-points, bands at 9 k-points): 10 s on 4 vCPUs (AMD EPYC).", "Together these used 4.6 vCPU-minutes."]}}